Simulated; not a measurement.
{"formula": "TeSO4", "space_group": "Cc", "property": "phonon spectrum", "method": {"name": "harmonic phonons by finite displacements in r²SCAN", "program": "The DFT code for the forces and phonopy 4.13 for the dynamical matrices, with our own scripts for the force constants, their interpolation and the sums", "known_error": "In our tests of r²SCAN on insulators without moments, the highest optical frequency at Γ, without any longitudinal shift, was typically 1.3% from the measured one (91 crystals) and the entropy at 298 K 1.2% (62), with nine in ten within about 6 and 4%, but one soft polar mode was 30% too low. Those tests had phonopy's usual interpolation, and not this one, which hasn't been tested against measurement. It's least sure for the softest sound waves, which it can make too stiff or too soft, and so for the displacements, above all in layers, chains or molecules."}, "notes": ["The force constants are from frozen waves at 6 distinct wavevectors, on a superlattice that is at least 8 Å across. One further wave was calculated apart, and the interpolation doesn't use it.", "The LO–TO splitting is from Born charges and ε∞ found by perturbation theory with r²SCAN.", "The optical frequencies at Γ are without the shift of the longitudinal modes.", "The sums over the modes are given whether or not the crystal survives to each temperature, and leave out anharmonicity and thermal expansion.", "An instability between the calculated wavevectors could be missed, as could a weak one to a uniform strain.", "The Debye temperature is that of a Debye spectrum with the same mean frequency, and can lie far from the usual one, which rests on the sound waves.", "Wavevectors q are in the reciprocal axes of the conventional cell. After ≡ comes the shortest equivalent one.", "The values leave out spin–orbit coupling.", "The remaining notes are on the crystal's structure and ground state.", "The gap in r²SCAN is typically 20 to 30% too narrow, by our tests.", "With spin–orbit coupling a gap in r²SCAN is usually too narrow, so it needn't be nearer the real one than the gap without."], "caution": "Some of these results are doubtful; see the notes after them.", "values": {"has_imaginary_modes": false, "highest_frequency_cm-1": 1085, "optical_frequencies_at_gamma_cm-1": [78, 84, 105, 109, 122, 132, 135, 163, 173, 181, 199, 222, 226, 249, 285, 303, 314, 405, 429, 434, 456, 498, 505, 596, 599, 612, 629, 644, 739, 934, 937, 1024, 1028], "highest_longitudinal_frequency_at_gamma_cm-1": 1085, "frequencies_at_zone_boundary_cm-1": {"q = (1/2, 1/2, 0)": [37, 50, 58, 77, 83, 92, 118, 133, 145, 158, 172, 183, 191, 210, 240, 255, 267, 314, 316, 333, 414, 432, 436, 473, 498, 508, 610, 621, 633, 647, 712, 767, 931, 951, 1034, 1069], "q = (1/2, 1/2, 1/2)": [42, 53, 77, 87, 92, 101, 114, 116, 128, 139, 161, 184, 193, 194, 220, 252, 262, 277, 308, 312, 401, 425, 444, 458, 496, 502, 591, 594, 630, 638, 722, 732, 920, 935, 1031, 1037], "q = (1, 0, 0) ≡ (0, 1, 0)": [42, 44, 57, 71, 80, 99, 107, 111, 126, 151, 156, 171, 199, 200, 217, 264, 266, 286, 313, 321, 405, 422, 444, 493, 506, 523, 583, 609, 625, 633, 659, 758, 922, 989, 1021, 1051], "q = (1, 0, 1/2)": [48, 48, 73, 73, 110, 110, 127, 127, 147, 147, 181, 181, 195, 195, 248, 248, 290, 290, 321, 321, 418, 418, 447, 447, 500, 500, 620, 620, 637, 637, 742, 742, 926, 926, 1037, 1037], "q = (0, 0, 1/2)": [50, 50, 65, 65, 103, 103, 127, 127, 150, 150, 179, 179, 208, 208, 256, 256, 291, 291, 315, 315, 413, 413, 456, 456, 497, 497, 623, 623, 635, 635, 737, 737, 928, 928, 1038, 1038]}, "dispersion_cm-1": {"(ζ, 0, 0)": {"ζ = 0": [0, 0, 0, 84, 92, 105, 109, 122, 132, 135, 163, 174, 181, 200, 222, 249, 258, 303, 314, 373, 405, 429, 434, 456, 498, 505, 599, 604, 629, 641, 739, 768, 937, 938, 1028, 1078], "ζ = 1/2*": [38, 40, 60, 74, 86, 87, 119, 139, 149, 154, 173, 182, 193, 208, 244, 255, 264, 313, 317, 335, 418, 425, 438, 473, 501, 504, 608, 623, 636, 646, 721, 756, 930, 953, 1036, 1068], "ζ = 1": [42, 44, 57, 71, 80, 99, 107, 111, 126, 151, 156, 171, 199, 200, 217, 264, 266, 286, 313, 321, 405, 422, 444, 493, 506, 523, 583, 609, 625, 633, 659, 758, 922, 989, 1021, 1051]}, "(0, ζ, 0)": {"ζ = 0": [0, 0, 0, 78, 84, 105, 114, 122, 135, 138, 163, 173, 199, 209, 225, 226, 285, 286, 306, 314, 405, 429, 440, 492, 498, 545, 596, 599, 612, 640, 644, 778, 934, 985, 1024, 1049], "ζ = 1/2*": [23, 36, 47, 76, 82, 98, 110, 113, 135, 140, 163, 175, 192, 208, 218, 244, 278, 288, 309, 318, 404, 426, 443, 492, 502, 534, 587, 610, 614, 640, 650, 768, 928, 987, 1023, 1050], "ζ = 1": [42, 44, 57, 71, 80, 99, 107, 111, 126, 151, 156, 171, 199, 200, 217, 264, 266, 286, 313, 321, 405, 422, 444, 493, 506, 523, 583, 609, 625, 633, 659, 758, 922, 989, 1021, 1051]}, "(0, 0, ζ)": {"ζ = 0": [0, 0, 0, 84, 91, 105, 109, 124, 132, 140, 163, 174, 181, 199, 222, 249, 270, 303, 309, 329, 405, 434, 437, 456, 499, 505, 596, 599, 629, 643, 695, 739, 937, 937, 1028, 1068], "ζ = 1/4*": [38, 40, 57, 79, 90, 91, 125, 126, 144, 151, 171, 185, 185, 195, 248, 261, 263, 309, 310, 317, 404, 428, 445, 458, 498, 501, 602, 607, 637, 642, 707, 743, 931, 933, 1033, 1055], "ζ = 1/2": [50, 50, 65, 65, 103, 103, 127, 127, 150, 150, 179, 179, 208, 208, 256, 256, 291, 291, 315, 315, 413, 413, 456, 456, 497, 497, 623, 623, 635, 635, 737, 737, 928, 928, 1038, 1038]}}, "density_of_states": {"bin_width_cm-1": 100, "percent_of_modes": [15, 22, 11, 7, 14, 4, 10, 5, 0, 6, 6]}, "mean_frequency_cm-1": 390, "mean_frequency_by_element_cm-1": {"Te": 171, "S": 473, "O": 423}, "debye_temperature_of_the_mean_frequency_K": 747, "widest_gap_cm-1": 132, "branch_groups": [{"branches": 20, "range_cm-1": [0, 374], "kinetic_energy_percent": {"O": 58, "Te": 28, "S": 14}}, {"branches": 6, "range_cm-1": [401, 545], "kinetic_energy_percent": {"O": 84, "S": 12}}, {"branches": 6, "range_cm-1": [583, 786], "kinetic_energy_percent": {"O": 77, "S": 20}}, {"branches": 2, "range_cm-1": [918, 989], "kinetic_energy_percent": {"O": 67, "S": 33}}, {"branches": 2, "range_cm-1": [1021, 1085], "kinetic_energy_percent": {"O": 67, "S": 33}}], "zero_point_energy_meV_per_atom": 72.4, "vibrational_free_energy_meV_per_atom": {"50 K": 72, "100 K": 69, "200 K": 58, "298 K": 39, "600 K": -54, "1000 K": -232}, "vibrational_entropy_J_per_K_mol_atoms": {"50 K": 2.6, "100 K": 7.1, "200 K": 15.3, "298 K": 21.9, "600 K": 36.4, "1000 K": 48.3}, "isochoric_heat_capacity_J_per_K_mol_atoms": {"50 K": 4.4, "100 K": 9.0, "200 K": 14.8, "298 K": 18.2, "600 K": 22.5, "1000 K": 24.0}, "isochoric_specific_heat_at_298_K_J_per_g_K": 0.489, "mean_on_site_force_constant_N_per_m": {"Te": 355, "S": 637, "O": 244}, "rms_displacement_along_one_axis_at_298_K_Å": null, "rms_displacement_along_one_axis_at_0_K_Å": null, "rms_displacement_by_axis_at_298_K_Å": null}, "structure": {"cell": {"a": 7.761, "b": 12.311, "c": 4.414, "beta": 120.8}, "sites": [["Te", "4a", 0, 0.1126, 0], ["S", "4a", 0.0228, 0.3736, 0.2621], ["O", "4a", -0.0015, 0.2534, 0.3208], ["O", "4a", 0.2083, 0.368, 0.1815], ["O", "4a", 0.3569, 0.0963, 0.401], ["O", "4a", 0.4788, 0.451, 0.8715]], "relaxed_in": "r²SCAN", "starting_structure": "a calculated one from the Alexandria database"}, "ground_state": {"method": "r²SCAN", "program": "dft", "energy_above_hull_meV_per_atom": 90, "magnetic_order": "none"}, "notes_on_the_results": {"notes": ["For the interpolation, each force constant, apart from the dipoles' part, which is summed by Ewald's method, is shared among its pair's periodic images, with weights that fall as the seventh power of their distance, and the shares are then adjusted to meet Born and Huang's conditions of rotational invariance and zero stress. That leaves the modes at the superlattice's own wavevectors as they were calculated.", "Calculated apart, the lowest mode is 26 cm⁻¹ at q = (1/4, 0, −1/8), where the interpolation gives 20.", "No mode is imaginary at the wavevectors that were calculated. Between them the interpolation dips to 4i cm⁻¹ in a few modes, which is probably its own error.", "The zone's boundary is listed only where a wave doubles the cell. The softest mode there has 65% of its kinetic energy on Te and 28% on O. O moves furthest.", "The displacements are unsettled and may be far off, and the sums at 50 to 200 K are less sure than the rest, since they rest on the longest waves, which the interpolation makes too soft.", "The dispersion's lines are in the reciprocal axes of the conventional cell, and run from Γ up to the wave that doubles the primitive cell. A point with * is interpolated, which is least sure for the lowest branches, and can make a real mode imaginary, or an imaginary one real. At ζ = 0 the longitudinal modes have their shift for that direction. On a superlattice under 10 Å across, a low mode with * can be off by half or more, as one was in our test of HfVGe. Here the interpolation may well make the lowest modes too soft."]}, "run_times": {"this_property": ["r²SCAN single point, 38 runs (12 atoms): from 15 s (96 k-points) to 35 s (120 k-points) on 4 vCPUs, summing to 12 min.", "r²SCAN single point, 144 runs: from 6 s (24 atoms, 48 k-points) to 55 s (96 atoms, 15 k-points) on 16 vCPUs, summing to 38 min.", "r²SCAN DFPT permittivity and Born charges with their ground state (12 atoms, 54 k-points, further k-points of its own for the field's response): 38 s on 4 vCPUs (AMD EPYC 9R45).", "phonopy, phonon spectrum and thermal properties from given force constants (12 atoms): 16 s on 4 vCPUs (Intel Xeon).", "phonopy, phonon spectrum and thermal properties from given force constants (12 atoms): 52 s on 1 vCPU (Intel Xeon).", "phonopy, phonon density of states from given force constants (12 atoms): 22 s on 1 vCPU (Intel Xeon).", "phonopy, phonon dispersion from given force constants (12 atoms): 1 s on 1 vCPU (Intel Xeon).", "Together these used 11 vCPU-hours."]}}